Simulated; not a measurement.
{"formula": "Nb2V3Ga", "space_group": "R-3m", "property": "plasma frequency and Fermi velocity", "method": {"name": "r²SCAN", "program": "The DFT code and BoltzTraP2 26.3.1", "known_error": "In our tests on 28 metals, its plasma frequencies missed the measured ones by 13% in the median and were mostly too high, most of all in the magnets Fe and FeSn, at 1.7 and 2.6 times the measured."}, "notes": ["BoltzTraP2 interpolated the bands from 1834 irreducible k-points. The sums over the Fermi surface are at 300 K, without spin–orbit coupling. The plasma frequency is Drude's, unscreened. All electrons are taken to have one mean free path λ, which isn't calculated. Correlations that make electrons heavier are left out."], "caution": "The crystal's structure or ground state is in some doubt; see the notes after the results.", "structure": {"cell": {"a": 4.901, "c": 13.025}, "sites": [["Nb", "6c", 0, 0, 0.3743], ["V", "9d", 0.5, 0, 0.5], ["Ga", "3a", 0, 0, 0]], "relaxed_in": "r²SCAN", "starting_structure": "a calculated one from the Alexandria database"}, "values": {"plasma_frequency_eV": 3.83, "rms_fermi_velocity_1e5_m_per_s": 2.95, "resistivity_times_mean_free_path_1e-16_ohm_m2": 10.5, "lowest_plasma_frequency_eV": 3.82, "highest_plasma_frequency_eV": 3.84, "resistivity_times_mean_free_path_along_best_axis_1e-16_ohm_m2": 10.1, "resistivity_times_mean_free_path_along_worst_axis_1e-16_ohm_m2": 11.5}, "ground_state": {"method": "r²SCAN", "program": "dft", "energy_above_hull_meV_per_atom": 33, "magnetic_order": "none"}, "notes_on_the_results": {"notes": ["The plasma frequency is 3.84 eV in the ab plane and 3.82 along c, with a root mean square of 3.83. On their own k-mesh, these sums have 0.97 states per eV and atom at the Fermi level.", "The resistivity times λ is 10.1 × 10⁻¹⁶ Ω m² in the ab plane and 11.5 along c, with a harmonic mean of 10.5.", "The remaining notes are on the crystal's structure and ground state.", "Another structure of this formula, one built by analogy with a form of Nb₂V₃Fe, in space group P6_3/mmc, lies 8 meV per atom below the crystal."]}, "run_times": {"this_property": ["r²SCAN single point with band energies, 5 runs (6 atoms, 8×8×8 k-mesh): from 15 s (bands at 111 k-points) to 30 s (bands at 320 k-points) on 4 vCPUs (Intel Xeon), summing to 2.0 min.", "r²SCAN single point with band energies, 2 runs (6 atoms, 8×8×8 k-mesh): 11 s (bands at 670 k-points) and 23 s (bands at 1,834 k-points) on 16 vCPUs (Intel Xeon).", "BoltzTraP2, band interpolation and Boltzmann transport, 4 runs (6 atoms, 5 bands): from 4 s (111 irreducible k-points) to 25 s (1,834 irreducible k-points) on 4 vCPUs (AMD EPYC), summing to 38 s.", "Together these used 19 vCPU-minutes."]}}